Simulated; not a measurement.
{"formula": "KTlO2", "space_group": "R-3m", "property": "elastic stiffness", "method": {"name": "r²SCAN, from the stresses under strains of about 1% with the atoms relaxed, at 0 K", "program": "dft", "known_error": "In our tests of r²SCAN on semiconductors and insulators without moments, the bulk modulus was typically 6% from the measured one (167 crystals), and the shear modulus 4%, mostly too high (57)."}, "notes": ["The constants are the independent ones, in Voigt's notation, with x along a and y in the plane of a and b.", "The first three moduli are a polycrystal's, as Hill's means of Reuss's and Voigt's bounds, and they give the sound speeds and the Debye temperature. The hydrostatic bulk modulus is a single crystal's, in the limit of zero pressure. The minimum conductivity is Cahill's estimate of what vibrations alone would carry in the same solid fully disordered, at high temperature, and isn't the crystal's.", "An elastically stable crystal can still have unstable vibrations.", "The values leave out spin–orbit coupling.", "The remaining notes are on the crystal's structure and ground state.", "The gap in r²SCAN is typically 20 to 30% too narrow, by our tests."], "structure": {"cell": {"a": 3.449, "c": 18.302}, "sites": [["K", "3a", 0, 0, 0], ["Tl", "3b", 0, 0, 0.5], ["O", "6c", 0, 0, 0.232]], "relaxed_in": "r²SCAN", "starting_structure": "a calculated one from the Materials Project"}, "values": {"bulk_modulus_GPa": 85.4, "shear_modulus_GPa": 32.8, "young_modulus_GPa": 87.2, "poisson_ratio": 0.33, "elastically_stable": true, "elastic_constants_GPa": {"C11": 140, "C12": 84.7, "C13": 48.4, "C33": 133, "C44": 32.5, "C14": -4.5}, "density_g_per_cm3": 7.28, "hydrostatic_bulk_modulus_GPa": 84.7, "bulk_modulus_bounds_GPa": [84.7, 86.1], "shear_modulus_bounds_GPa": [31.7, 33.9], "universal_anisotropy_index": 0.36, "bulk_over_shear_modulus": 2.6, "young_moduli_along_x_y_z_GPa": [83.8, 83.8, 112], "linear_compressibilities_along_x_y_z_per_TPa": [3.36, 3.36, 5.09], "longitudinal_sound_speed_km_per_s": 4.21, "transverse_sound_speed_km_per_s": 2.12, "mean_sound_speed_km_per_s": 2.38, "debye_temperature_K": 283, "minimum_lattice_thermal_conductivity_W_per_m_K": 0.75}, "ground_state": {"method": "r²SCAN", "program": "dft", "energy_above_hull_meV_per_atom": 0, "magnetic_order": "none"}, "run_times": {"this_property": ["r²SCAN relaxation in a fixed cell for the elastic constants, 4 runs (4 atoms, 338 k-points, 3 steps): 11 to 14 s each on 4 vCPUs (AMD EPYC), summing to 50 s."]}}